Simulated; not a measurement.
{"material": "amorphous Si₇₀B₂₄Al₆ oxynitride with 17% N", "nominal_atomic_percent": {"Al": 2.22, "B": 8.87, "N": 10.72, "O": 52.32, "Si": 25.88}, "how_its_cells_were_made": "The learned potential PET-MAD-S 1.6 cooled 6 melts of about 101 atoms (starting temperature 4200 to 4500 K) at 120 K/ps, with its pressure corrected to DFT's, to 45% of their starting temperature, and then to 300 K in a few ps. VASP, in r²SCAN+rVV10 without spin, then relaxed each glass's atoms and volume at 0 K. Springs kept the hot anions from pairing. So fast a quench leaves more disorder than a real glass has, and the composition may really crystallise or unmix.", "cell": "Number 3 of 6. One cell's values scatter about the glass's.", "atoms_in_the_cell": {"Al": 2, "B": 9, "N": 11, "O": 52, "Si": 26}, "structure": {"method": "A learned potential's quench, last relaxed in r²SCAN+rVV10 by our DFT code.", "cubic_cell_side_angstrom": 10.964, "positions_angstrom": {"Al": [[10.63, 10.96, 2.7], [6.71, 0.58, 5.53]], "B": [[7.45, 0.85, 8.07], [0.92, 7.41, 8.8], [1.57, 8.78, 1.06], [4.46, 10.25, 4.9], [1.49, 1.68, 3.96], [2.67, 10.86, 0.69], [9.26, 10.52, 9.09], [9.31, 8.03, 4.17], [3.65, 4.64, 8.19]], "N": [[0.29, 9.55, 1.31], [9.53, 8.54, 5.53], [2.03, 1.82, 5.34], [4.06, 9.74, 8.78], [4.54, 7.46, 10.47], [1.26, 7.41, 1.4], [2.71, 9.4, 0.48], [5.23, 10.49, 6.1], [3.19, 5.05, 9.53], [3.02, 3.58, 7.42], [2.02, 8.3, 9.03]], "O": [[10.44, 7.94, 3.39], [10.23, 3.82, 4.41], [4.77, 5.46, 7.98], [3.25, 9.62, 4.68], [6.38, 8.55, 7.88], [0.97, 1.69, 7.76], [10.15, 0.87, 1.26], [7.91, 6.68, 9.07], [7.93, 2.71, 1.71], [5.16, 5.34, 4.37], [9.22, 7.42, 1.2], [1.53, 4.84, 0.65], [0.68, 4.14, 6.7], [0.93, 3.71, 9.33], [3.37, 8.16, 6.76], [0.04, 7.68, 7.78], [8.12, 7.6, 3.64], [7.33, 4.15, 8.41], [6.94, 4.02, 5.66], [7.24, 1.46, 4.15], [3.32, 5.58, 2.36], [1.61, 0.59, 0.17], [10.71, 0.15, 6.01], [8.8, 9.27, 8.79], [4.67, 2.82, 5.37], [0.8, 5.41, 3.04], [5.89, 3.3, 3.11], [6.15, 0.93, 1.76], [1.09, 0.47, 3.55], [10.2, 6.06, 5.81], [2.77, 4.47, 4.79], [5.02, 10.76, 3.72], [10.22, 3.81, 1.73], [9.4, 10.5, 3.79], [7.18, 1.86, 7.1], [6.0, 5.32, 10.3], [8.67, 0.73, 8.67], [3.31, 7.09, 4.33], [3.63, 0.48, 1.45], [10.44, 10.63, 9.77], [1.16, 7.96, 5.45], [5.3, 9.4, 1.4], [1.99, 10.41, 7.0], [6.95, 8.72, 10.46], [6.39, 0.11, 8.45], [1.29, 2.77, 3.13], [8.16, 5.27, 2.34], [6.55, 7.14, 1.53], [8.09, 10.69, 6.1], [8.47, 4.59, 10.77], [9.21, 3.66, 6.77], [0.72, 6.3, 9.56]], "Si": [[10.74, 7.56, 6.19], [9.45, 10.26, 5.39], [5.46, 9.92, 7.74], [2.75, 9.25, 7.79], [1.58, 5.0, 10.03], [0.16, 3.92, 3.06], [7.53, 8.28, 9.0], [5.0, 10.82, 2.09], [5.83, 8.16, 0.51], [4.65, 5.93, 9.63], [7.48, 5.2, 9.63], [5.72, 3.84, 4.62], [3.11, 3.17, 5.73], [10.63, 7.98, 1.8], [3.63, 5.58, 3.96], [7.99, 6.86, 2.18], [6.85, 2.05, 2.7], [2.73, 8.21, 5.28], [8.68, 4.08, 1.36], [7.64, 3.46, 6.99], [1.18, 0.74, 6.46], [1.36, 3.24, 7.86], [10.3, 4.45, 5.9], [3.39, 8.68, 10.03], [1.81, 5.86, 1.85], [0.08, 0.02, 0.24]]}}, "density": {"method": "The volume that VASP's r²SCAN+rVV10 gave after the learned potential's quench.", "known_error": "It was 4% from the measured density (root mean square) in 45 oxide glasses and dense films.", "g_per_cm3": 2.35}, "thermal_conductivity": {"method": "Calculated by the harmonic theory of Allen and Feldman, in r²SCAN+rVV10 without spin, by our plane-wave PAW DFT code. That relaxed the cell's atoms again at its volume, to 0.003 eV/Å, and found its force constants by perturbation theory, at 500 eV and Γ. They were interpolated to 4×4×4 wavevectors, with the long-ranged forces of the Born charges. A mode's diffusivity sums its couplings to the others by the heat flux, and we gave that sum's delta function a Gaussian's standard deviation of 1.7 meV, which is four spacings of the lower half of the modes. The modes have Bose–Einstein statistics, and the structure is frozen at every temperature. Anharmonicity, the long free paths of sound waves, any electrons' heat and a film's interfaces are left out.", "known_error": "It usually reads low, and it failed its check on films. For about 55 bulk oxide glasses at room temperature, it gave a median 0.8 of the measured value, and 0.65 to 1.1 for eight in ten. About a quarter of those were measured as diffusivities, which we multiplied by our own heat capacities. For 19 oxide and nitride films the median was 0.8 too, but that range was 0.5 to 1.6, and it predicted the changes between one laboratory's films no better than assuming none. In–Zn and In–Ga–Zn oxides read 0.45 to 0.75, and no oxide of Hf or Zr could be checked. Other temperatures are nearly unchecked, and the cold values can be much lower still, as Si₃N₄'s was at 100 K.", "at_300_k_w_per_m_k": 0.919, "along_x_y_and_z_at_300_k_w_per_m_k": [0.912, 0.894, 0.95], "by_temperature_w_per_m_k": {"100 K": 0.423, "150 K": 0.607, "200 K": 0.742, "250 K": 0.842, "300 K": 0.919, "400 K": 1.03, "500 K": 1.1, "600 K": 1.14}}, "dielectric_response": {"method": "Perturbation theory in r²SCAN+rVV10 by our DFT code, on a shifted 2×2×2 mesh, with the ions' part from the harmonic modes at Γ. One soft mode can dominate that part in a cell.", "known_error": "These weren't themselves checked against measurements. In 356 oxide cells both constants were a median 2% above those of a method in VASP, whose static constant erred by about 25% against measured oxides. That one was 1.6 to 1.8 times too high for five of nine films with much La or Zr, and only 0.4 to 0.6 of the four highest measured constants, those of Nb₂O₅, SrTa₂O₆, LaLuO₃ and a bismuth borate.", "electronic_dielectric_constant": 2.44, "static_dielectric_constant": 4.46, "mean_born_charges_e": {"Al": 2.64, "B": 2.09, "N": -1.94, "O": -1.66, "Si": 3.22}}, "run_times": ["r²SCAN+rVV10 relaxation, perturbation theory with a field and Allen–Feldman sums in our DFT code (100 atoms): 378 s on 16 vCPUs (AMD EPYC)."]}